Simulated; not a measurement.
{"material": "P4/mbm YB₄(001) on Cmcm Nb₂B₃(010)", "family": "joints between two conductors", "design": {"substrate": "Nb2B3", "film": "YB4", "fit": 1}, "method": "One abrupt interface between two stoichiometric slabs in vacuum, at 0 K, with the film strained to the substrate. Indices are on the axes of each space group's standard setting. Each crystal was relaxed beforehand in r²SCAN+rVV10 in VASP. The learned potential PET-MAD ranked its faces and endings, and with D3 chose the arrangement, and but for magnetic metals and some other magnets set the film's thinning and inner displacements and each slab's far face, which DFT holds as they are. r²SCAN+rVV10 in our DFT code (PAW, 480 eV, dipole correction) relaxed up to 6 Å on each side of the interface, and the same atoms of each slab alone, for up to three pairs of endings. The values are those of the pair with the highest work of separation less the cost of its two cuts, which is the potential's less what the bare slabs gain in DFT.", "check_against_measurements": {"summary": "The works were compared with published values for 30 pairs. The 6 pairs of solid elements, whose values rest on estimated surface energies, were 0.27 J/m² off (root mean square), but the 24 of a metal on a carbide, nitride or boride, mostly measured as liquid drops and then raised by 28% (the median by which the solid metals' calculated surface energies exceed their liquids' measured surface tensions), were 1.3 J/m² too high on average, and their differences hardly beat predicting none (1.15 against 1.26 J/m²). The work functions of 41 faces, nearly all of elements, were 0.31 eV off, and 0.11 eV too low on average. Works between other compounds, and the distance, are unchecked. About a fifth of the library was added after this comparison: most of its magnets, ordered alloys and semimetals, every crystal of over 24 atoms, and those with Pr, Nd or a noble gas.", "properties": {"work of separation": {"bar": "missed, with an error in a change of 1.18 J/m², against a bar of 0.45 and 1.44 for predicting no change", "least_change_taken_as_resolved": "1.45 J/m²"}, "contact potential": {"bar": "missed, with an error in a change of 0.41 eV, against a bar of 0.30 and 0.82 for predicting no change", "least_change_taken_as_resolved": "0.45 eV"}}}, "warnings": ["Nothing tests how far the two crystals would react in time, or whether this interface could be grown. Other faces, endings or oxygen contents can give very different values."], "caution": "Some of these results are doubtful; see the notes after them.", "substrate": {"formula": "Nb2B3", "space_group": "Cmcm", "lattice_lengths_A": [3.302, 19.476, 3.123], "face": "(010)", "cells_in_the_ending": 1, "outer_planes_before_relaxing": "Nb, B at 0.7 Å, B at 1.7 Å, Nb at 2.6 Å", "on_the_relaxed_bare_face": "each element's outermost atom lies at a depth of 0.0 Å for Nb and 0.7 Å for B", "bare_work_function_eV": 4.19}, "film": {"formula": "YB4", "space_group": "P4/mbm", "lattice_lengths_A": [7.096, 7.096, 4.013], "face": "(001)", "cells_in_the_ending": 1, "outer_planes_before_relaxing": "B₂, B₁₂ at 1.2 Å, B₂ at 2.4 Å", "on_the_relaxed_bare_face": "each element's outermost atom lies at a depth of 0.0 Å for B and 2.9 Å for Y", "note": "The lattice lengths are the unstrained crystal's, and the bare levels the strained film's.", "bare_work_function_eV": 4.75}, "fit": "1 cell of YB₄(001) on 5 of Nb₂B₃(010), with [010] along [10-2], in 51.6 Å² and 160 atoms; the film is strained by +4.0% and −1.6% in the plane and −0.1% along its normal", "values": {"work_of_separation_J_per_m2": 4.82, "shortest_distance_across_A": 1.73, "contact_potential_eV": 0.57}, "standard_errors": {}, "definitions": {"work_of_separation_J_per_m2": "The energy to part the interface into two relaxed slabs, with the film still strained.", "shortest_distance_across_A": "The shortest distance between an atom of the substrate and one of the film.", "contact_potential_eV": "The film's work function less the substrate's, on the bare faces that join."}, "search": ["the learned potential PET-MAD, with D3's dispersion, relaxed 30 placings of 3 pairs of endings, and has a work of separation of 5.12 J/m² for this one", "Nb₂B₃ ends, before relaxing and in one cell of its face, in Nb, B at 0.7 Å, B at 1.7 Å, Nb at 2.6 Å", "YB₄ ends, before relaxing and in one cell of its face, in B₂, B₁₂ at 1.2 Å, B₂ at 2.4 Å"], "other_endings": [], "bonding": "shortest distance across 1.73 Å (B–B, the film's atom first); contacts within 1.17 times their covalent radii and 0.7 Å of both atoms' shortest: B–B 3.9 per nm² at 1.73–1.75 Å, B–Nb 33.0 per nm² at 2.36–2.67 Å", "structure": {"cell_A": [[-6.247, 3.302, 0.0], [-3.123, -6.603, 0.0], [0.0, 0.0, 43.2]], "symbols": "Nb B B Nb B B Nb B B Nb Nb B B Nb B B Nb B B Nb Nb B B Nb B B Nb B B Nb Nb B B Nb B B Nb B B Nb Nb B B Nb B B Nb B B Nb Nb B B Nb B B Nb B B Nb Nb B B Nb B B Nb B B Nb Nb B B Nb B B Nb B B Nb Nb B B Nb B B Nb B B Nb Nb B B Nb B B Nb B B Nb Y Y Y Y B B B B B B B B B B B B B B B B Y Y Y Y B B B B B B B B B B B B B B B B Y Y Y Y B B B B B B B B B B B B B B B B", "substrate_atoms": 100, "positions_from_the_learned_potential_A": [[-5.46, -1.65, 6.87], [-3.9, -0.0, 7.57], [-5.47, -0.0, 8.51], [-3.9, -1.65, 9.43], [-5.47, -0.0, 10.31], [-3.9, -0.0, 11.2], [-5.47, -1.65, 12.08], [-3.9, -0.0, 12.99], [-5.47, -0.0, 13.95], [-3.9, -1.65, 14.68], [-5.47, -0.0, 16.53], [-3.9, -1.65, 17.26], [-5.47, -1.65, 18.22], [-3.9, -0.0, 19.13], [-5.46, -1.65, 20.01], [-3.9, -1.65, 20.91], [-5.46, -3.3, 21.79], [-3.89, -1.65, 22.72], [-5.43, -1.66, 23.6], [-3.82, -3.36, 24.47], [-5.46, 1.65, 6.87], [-7.03, -3.31, 7.57], [-8.59, -3.3, 8.51], [-3.9, 1.65, 9.43], [-8.59, -3.3, 10.31], [-7.03, -3.3, 11.2], [-5.47, 1.65, 12.08], [-7.03, -3.3, 12.99], [-8.59, -3.3, 13.95], [-3.9, 1.65, 14.68], [-8.59, -3.3, 16.53], [-3.9, 1.65, 17.26], [-5.47, 1.65, 18.22], [-7.03, -3.3, 19.13], [-5.47, 1.64, 20.0], [-3.91, 1.65, 20.9], [-5.46, 0.0, 21.79], [-3.9, 1.64, 22.7], [-5.49, 1.66, 23.57], [-3.89, 0.06, 24.52], [-2.34, -1.65, 6.87], [-0.78, -0.0, 7.57], [-2.34, -0.0, 8.51], [-7.03, 1.65, 9.43], [-2.34, -0.0, 10.31], [-0.78, -0.0, 11.2], [-2.34, -1.65, 12.08], [-0.78, -0.0, 12.99], [-2.34, -0.0, 13.95], [-0.78, -1.65, 14.68], [-2.34, -0.0, 16.53], [-7.03, 1.65, 17.26], [-2.34, -1.65, 18.22], [-0.78, -0.0, 19.13], [-2.35, -1.65, 20.01], [-7.03, 1.65, 20.9], [-2.33, -3.31, 21.79], [-0.8, -1.66, 22.68], [-2.35, -1.67, 23.57], [-7.0, 0.02, 24.43], [-5.46, -4.95, 6.87], [-3.9, -3.31, 7.57], [-5.47, -3.3, 8.51], [-3.9, -4.95, 9.43], [-5.47, -3.3, 10.31], [-3.9, -3.3, 11.2], [-5.47, -4.95, 12.08], [-3.9, -3.3, 12.99], [-5.47, -3.3, 13.95], [-3.9, -4.95, 14.68], [-5.47, -3.3, 16.53], [-3.9, -4.95, 17.26], [-5.47, -4.95, 18.22], [-3.9, -3.3, 19.13], [-5.47, -4.95, 20.01], [-3.91, -4.95, 20.9], [-2.35, 0.01, 21.8], [-3.9, -4.95, 22.71], [-5.46, -4.91, 23.59], [-0.81, -0.02, 24.44], [-8.59, -1.65, 6.87], [-7.03, -0.0, 7.57], [-2.34, -3.3, 8.51], [-7.03, -1.65, 9.43], [-2.34, -3.3, 10.31], [-7.03, -0.0, 11.2], [-8.59, -1.65, 12.08], [-7.03, -0.0, 12.99], [-2.34, -3.3, 13.95], [-7.03, -1.65, 14.68], [-2.34, -3.3, 16.53], [-7.03, -1.65, 17.26], [-8.59, -1.65, 18.22], [-7.03, -0.0, 19.13], [-8.59, -1.65, 20.01], [-7.02, -1.65, 20.9], [-8.6, -3.3, 21.77], [-7.03, -1.64, 22.69], [-8.58, -1.67, 23.57], [-7.06, -3.31, 24.36], [-8.17, -2.11, 36.33], [-3.05, -1.79, 36.33], [-5.43, -4.63, 36.26], [-5.8, 0.74, 36.26], [-5.61, -1.95, 35.85], [-0.93, -0.3, 35.85], [-4.31, 2.22, 34.51], [-3.79, 0.48, 34.51], [-3.34, -3.91, 34.52], [-1.64, -3.29, 34.52], [-4.64, -2.77, 34.52], [-6.58, -1.13, 34.53], [-4.82, -0.94, 34.52], [-6.41, -2.96, 34.52], [-2.15, 0.01, 34.53], [-5.95, 2.69, 34.53], [-3.75, -5.65, 34.52], [-1.23, -1.55, 34.52], [-5.61, -1.95, 33.32], [-0.93, -0.3, 33.32], [-8.17, -2.1, 32.52], [-3.05, -1.8, 32.52], [-5.45, -4.64, 32.51], [-5.78, 0.74, 32.51], [-5.61, -1.95, 31.71], [-0.93, -0.3, 31.71], [-4.3, 2.21, 30.54], [-3.8, 0.49, 30.56], [-3.33, -3.91, 30.56], [-1.66, -3.29, 30.56], [-4.64, -2.77, 30.52], [-6.6, -1.12, 30.53], [-4.83, -0.93, 30.52], [-6.4, -2.98, 30.53], [-2.15, 0.02, 30.51], [-5.95, 2.68, 30.52], [-3.74, -5.65, 30.52], [-1.24, -1.56, 30.53], [-5.63, -1.95, 29.34], [-0.92, -0.32, 29.3], [-8.2, -2.06, 28.55], [-3.03, -1.77, 28.53], [-5.43, -4.67, 28.53], [-5.77, 0.75, 28.53], [-5.67, -1.97, 27.72], [-0.9, -0.33, 27.64], [-4.24, 2.1, 26.56], [-3.74, 0.4, 26.87], [-3.35, -3.87, 26.84], [-1.7, -3.3, 26.63], [-4.59, -2.75, 26.65], [-6.65, -1.18, 26.53], [-4.8, -0.92, 26.65], [-6.38, -3.03, 26.57], [-2.11, 0.04, 26.44], [-5.86, 2.83, 26.55], [-3.74, -5.55, 26.54], [-1.14, -1.59, 26.4], [-5.47, -1.79, 25.31], [-5.53, 1.71, 25.31]], "relaxed_positions_A": [[-5.46, -1.65, 6.87], [-3.9, -0.0, 7.57], [-5.47, -0.0, 8.51], [-3.9, -1.65, 9.43], [-5.47, -0.0, 10.31], [-3.9, -0.0, 11.2], [-5.47, -1.65, 12.08], [-3.9, 0.0, 12.99], [-5.47, 0.0, 13.95], [-3.9, -1.65, 14.68], [-5.47, 0.0, 16.53], [-3.9, -1.65, 17.26], [-5.47, -1.65, 18.22], [-3.9, 0.0, 19.13], [-5.46, -1.65, 20.02], [-3.91, -1.65, 20.93], [-5.46, -3.29, 21.83], [-3.89, -1.66, 22.76], [-5.45, -1.64, 23.65], [-3.85, -3.37, 24.48], [-5.46, 1.65, 6.87], [-7.03, -3.31, 7.57], [-8.59, -3.3, 8.51], [-3.9, 1.65, 9.43], [-8.59, -3.3, 10.31], [-7.03, -3.3, 11.2], [-5.47, 1.65, 12.08], [-7.03, -3.3, 12.99], [-8.59, -3.3, 13.95], [-3.9, 1.65, 14.68], [-8.59, -3.3, 16.53], [-3.9, 1.65, 17.26], [-5.47, 1.65, 18.22], [-7.03, -3.3, 19.13], [-5.46, 1.65, 20.02], [-3.91, 1.65, 20.92], [-5.46, -0.01, 21.82], [-3.9, 1.64, 22.73], [-5.48, 1.64, 23.62], [-3.88, 0.04, 24.51], [-2.34, -1.65, 6.87], [-0.78, -0.0, 7.57], [-2.34, -0.0, 8.51], [-7.03, 1.65, 9.43], [-2.34, -0.0, 10.31], [-0.78, -0.0, 11.2], [-2.34, -1.65, 12.08], [-0.78, 0.0, 12.99], [-2.34, 0.0, 13.95], [-0.78, -1.65, 14.68], [-2.34, 0.0, 16.53], [-7.03, 1.65, 17.26], [-2.34, -1.65, 18.22], [-0.78, 0.0, 19.13], [-2.34, -1.65, 20.02], [-7.02, 1.64, 20.91], [-2.33, -3.3, 21.83], [-0.79, -1.65, 22.71], [-2.35, -1.67, 23.62], [-7.03, 0.04, 24.46], [-5.46, -4.95, 6.87], [-3.9, -3.31, 7.57], [-5.47, -3.3, 8.51], [-3.9, -4.95, 9.43], [-5.47, -3.3, 10.31], [-3.9, -3.3, 11.2], [-5.47, -4.95, 12.08], [-3.9, -3.3, 12.99], [-5.47, -3.3, 13.95], [-3.9, -4.95, 14.68], [-5.47, -3.3, 16.53], [-3.9, -4.95, 17.26], [-5.47, -4.95, 18.22], [-3.9, -3.3, 19.13], [-5.47, -4.95, 20.02], [-3.91, -4.96, 20.92], [-2.35, 0.0, 21.82], [-3.91, -4.96, 22.73], [-5.47, -4.92, 23.62], [-0.83, -0.03, 24.48], [-8.59, -1.65, 6.87], [-7.03, -0.0, 7.57], [-2.34, -3.3, 8.51], [-7.03, -1.65, 9.43], [-2.34, -3.3, 10.31], [-7.03, -0.0, 11.2], [-8.59, -1.65, 12.08], [-7.03, 0.0, 12.99], [-2.34, -3.3, 13.95], [-7.03, -1.65, 14.68], [-2.34, -3.3, 16.53], [-7.03, -1.65, 17.26], [-8.59, -1.65, 18.22], [-7.03, 0.0, 19.13], [-8.59, -1.65, 20.02], [-7.02, -1.65, 20.92], [-8.6, -3.31, 21.8], [-7.03, -1.64, 22.72], [-8.58, -1.68, 23.61], [-7.06, -3.32, 24.39], [-8.17, -2.1, 36.4], [-3.05, -1.79, 36.4], [-5.43, -4.63, 36.33], [-5.8, 0.74, 36.33], [-5.61, -1.95, 35.92], [-0.92, -0.3, 35.92], [-4.31, 2.23, 34.58], [-3.79, 0.48, 34.58], [-3.33, -3.91, 34.59], [-1.64, -3.29, 34.59], [-4.64, -2.77, 34.59], [-6.58, -1.13, 34.59], [-4.82, -0.94, 34.59], [-6.4, -2.96, 34.59], [-2.15, 0.01, 34.6], [-5.95, 2.69, 34.59], [-3.74, -5.65, 34.59], [-1.23, -1.55, 34.58], [-5.61, -1.95, 33.39], [-0.92, -0.3, 33.39], [-8.17, -2.1, 32.59], [-3.05, -1.8, 32.59], [-5.44, -4.64, 32.58], [-5.78, 0.74, 32.58], [-5.61, -1.95, 31.78], [-0.92, -0.3, 31.78], [-4.3, 2.2, 30.59], [-3.79, 0.5, 30.6], [-3.31, -3.91, 30.59], [-1.65, -3.29, 30.59], [-4.63, -2.78, 30.59], [-6.59, -1.13, 30.59], [-4.82, -0.93, 30.58], [-6.4, -2.98, 30.58], [-2.15, 0.02, 30.57], [-5.94, 2.68, 30.57], [-3.73, -5.64, 30.57], [-1.23, -1.56, 30.58], [-5.62, -1.96, 29.39], [-0.93, -0.31, 29.35], [-8.2, -2.06, 28.6], [-3.03, -1.79, 28.61], [-5.43, -4.68, 28.59], [-5.77, 0.77, 28.63], [-5.64, -1.95, 27.76], [-0.93, -0.32, 27.69], [-4.25, 2.17, 26.66], [-3.76, 0.44, 26.89], [-3.33, -3.86, 26.85], [-1.67, -3.28, 26.72], [-4.59, -2.75, 26.68], [-6.64, -1.14, 26.61], [-4.8, -0.9, 26.7], [-6.38, -2.99, 26.62], [-2.13, 0.04, 26.48], [-5.89, 2.82, 26.59], [-3.74, -5.55, 26.58], [-1.18, -1.57, 26.48], [-5.51, -1.79, 25.37], [-5.46, 1.73, 25.37]], "largest_force_eV_per_A": 0.024}, "notes_on_the_results": {"warnings": ["The joined cell has rearranged, moving an atom of B in YB₄ by 2.1 Å, and another search could end elsewhere."]}, "run_times": ["structure search with the learned potential PET-MAD and D3 (160 atoms): 249 s on 16 vCPUs (Intel Xeon).", "r²SCAN+rVV10 relaxation of a slab in our DFT code (160 atoms): 551 s on 16 vCPUs (Intel Xeon).", "r²SCAN+rVV10 single point of a slab in our DFT code, 2 runs (60 to 160 atoms): 150 to 768 s each on 16 vCPUs (Intel Xeon).", "r²SCAN+rVV10 relaxation of a slab in our DFT code (100 atoms): 169 s on 16 vCPUs (Intel Xeon).", "r²SCAN+rVV10 single point of a slab in our DFT code (100 atoms): 419 s on 16 vCPUs (Intel Xeon).", "r²SCAN+rVV10 relaxation of a slab in our DFT code (60 atoms): 159 s on 16 vCPUs (Intel Xeon)."]}